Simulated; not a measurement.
{"formula": "CaRh2GaGe", "space_group": "P4/nmm", "property": "Bader charges", "method": {"name": "r²SCAN, with Bader's analysis of the density", "program": "our DFT code", "known_error": "In our tests on over 100 crystals, our DFT code's and VASP's mean charges of an element differed by 0.01 e in the median, and by about 0.3 e at most, in perchlorates, where our DFT code's match a calculation with all the electrons."}, "notes": ["Sites are numbered by element in the order of the structure's list, and are given only where an element's atoms differ by 0.05 e or more.", "A Bader charge is not an oxidation state: in a salt it's usually smaller, and in an alloy it also counts how the atoms share the space.", "Our own script averages the atoms' charges, and gives any maximum of the density on a bond between two like atoms of a non-metal or metalloid to those atoms.", "Electrons between the atoms, as in an electride, count as an atom's unless the density has a maximum there."], "structure": {"origin_choice": 2, "cell": {"a": 4.175, "c": 10.201}, "sites": [["Ca", "2c", 0.25, 0.25, 0.2484], ["Rh", "2a", 0.75, 0.25, 0], ["Rh", "2c", 0.25, 0.25, 0.6352], ["Ga", "2b", 0.75, 0.25, 0.5], ["Ge", "2c", 0.25, 0.25, 0.8739]], "relaxed_in": "r²SCAN", "starting_structure": "a calculated one from the Open Quantum Materials Database"}, "values": {"mean_charges_e": {"Ca": 1.44, "Rh": -0.89, "Ga": 0.3, "Ge": 0.05}, "charges_of_unlike_sites_e": {"Rh1": -0.65, "Rh2": -1.14}, "mean_basin_volumes_Å3": {"Ca": 13.3, "Rh": 21.6, "Ga": 15.5, "Ge": 16.9}}, "ground_state": {"method": "r²SCAN", "program": "our DFT code", "energy_above_hull_meV_per_atom": 0, "magnetic_order": "none"}, "run_times": {"this_property": ["Our DFT code, r²SCAN single point with Bader charges (10 atoms, 486 k-points): 16 s on 4 vCPUs (AMD EPYC)."]}}